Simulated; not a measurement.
{"formula": "Ni2Pt2Cu", "space_group": "Immm", "property": "orbital make-up of the electronic states", "method": {"name": "r²SCAN, with Löwdin's projections of the states", "program": "our DFT code", "known_error": "In our tests on 61 crystals, our DFT code and VASP agreed within 0.05 eV on a centre and 1 point on a share nine times in ten, but another choice of orbitals often changes a share by 10 to 60% of itself, and typically moves a centre by 0.1 eV, or by 0.3 for an early metal's d and 0.7 for a metal's p."}, "notes": ["Our DFT code projects the states on free atoms' orbitals, made orthogonal by Löwdin's method, and our own script averages over energy, so counts and shares are approximate.", "A shell's centre is the mean energy of the middle 80% of its filled states, over all its element's atoms, and its marks are the means around their 10% and 90% points. Its count includes its share of the bonds, so a formally empty shell has one too.", "Energies are from the Fermi level, and states are counted down to −12 eV. A shell may have gaps between its marks, so its centre is a mean and needn't be a level. Weight in a distant band can pull a mark far out, and the centre too.", "Densities of states are of both spins, and are converged to about 5%, except beside narrow peaks and in dips. Those at the Fermi level are averaged over about 0.1 eV, so beside a steep edge they take in its tail.", "The rest of the states lies in shells that aren't named, such as most elements' outer s, or in no orbital, as between the atoms. Most metals' empty p shells aren't projected on, so their neighbours' counts and shares take in part of that weight.", "These states are calculated without spin–orbit coupling, which would split Pt 5d.", "The remaining notes are on the crystal's structure and ground state.", "r²SCAN can give a metal moments that are too large, or that the real one lacks, and can choose the wrong order."], "structure": {"cell": {"a": 2.673, "b": 3.691, "c": 13.116}, "sites": [["Ni", "4i", 0, 0, 0.4056], ["Pt", "4i", 0, 0, 0.1911], ["Cu", "2a", 0, 0, 0]], "relaxed_in": "r²SCAN", "starting_structure": "a calculated one from the Alexandria database"}, "values": {"filled_shells": {"Ni 3d": {"electrons_per_atom": 8.8, "centre_eV": -2.0, "lower_mark_eV": -4.1, "upper_mark_eV": -0.6}, "Pt 5d": {"electrons_per_atom": 9.0, "centre_eV": -3.62, "lower_mark_eV": -6.1, "upper_mark_eV": -0.8}, "Cu 3d": {"electrons_per_atom": 9.7, "centre_eV": -2.68, "lower_mark_eV": -4.2, "upper_mark_eV": -1.2}}, "states_at_the_fermi_level_per_eV_per_atom": 0.75, "mean_states_per_eV_per_atom_in_ranges_from_the_fermi_level": {"−1.5 to 0 eV": 1.61, "−0.3 to 0 eV": 0.92, "0 to 0.3 eV": 0.65, "0 to 1.5 eV": 0.53}, "shares_at_the_fermi_level_percent": {"Ni 3d": 48, "Pt 5d": 33, "Cu 3d": 7, "the rest": 12}, "states_at_the_fermi_level_per_eV_per_atom_of_its_element": {"Ni 3d": 0.9, "Pt 5d": 0.62, "Cu 3d": 0.25}}, "ground_state": {"method": "r²SCAN", "program": "our DFT code", "energy_above_hull_meV_per_atom": 94, "magnetic_order": "ferromagnetic"}, "notes_on_the_results": {"notes": ["Within 1.5 eV of the Fermi level the density of states, per eV and atom and averaged over about 0.1 eV, is highest (2.12) at −1.25 eV. Within 1.5 eV of the Fermi level it is lowest (0.27) at the upper end of that range."]}, "run_times": {"this_property": ["Our DFT code, r²SCAN single point with density of states (5 atoms, 13×13×13 k-mesh, 25×25×25 k-mesh for the density of states, spin-polarised): 2.3 min on 16 vCPUs (Intel Xeon)."]}}